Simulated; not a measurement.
{"formula": "SrSnTeO6", "space_group": "P-31c", "property": "orbital make-up of the electronic states", "method": {"name": "r²SCAN, with Löwdin's projections of the states", "program": "our DFT code", "known_error": "In our tests on 61 crystals, our DFT code and VASP agreed within 0.05 eV on a centre and 1 point on a share nine times in ten, but another choice of orbitals often changes a share by 10 to 60% of itself, and typically moves a centre by 0.1 eV, or by 0.3 for an early metal's d and 0.7 for a metal's p."}, "notes": ["Our DFT code projects the states on free atoms' orbitals, made orthogonal by Löwdin's method, and our own script averages over energy, so counts and shares are approximate.", "A shell's centre is the mean energy of the middle 80% of its filled states, over all its element's atoms, and its marks are the means around their 10% and 90% points. Its count includes its share of the bonds, so a formally empty shell has one too.", "What a shell has below the lowest energy that is counted, as in the 2s bands of N, O and F, is left out, so its count can be short.", "Energies are from the valence-band top, and states are counted down to −12 eV, or −17 for Sn 5s and Te 5s. A shell may have gaps between its marks, so its centre is a mean and needn't be a level. Weight in a distant band can pull a mark far out, and the centre too.", "The shares of the highest filled and the lowest empty state are means over any states that are degenerate with them. Those within 0.3 eV can differ, since a flatter band nearby can outweigh that state.", "The empty d shell of Sr is projected on for the shares, and not for the counts.", "The d shell of Sr is wide enough to take in part of the neighbours' states, so its weight in the filled states can be too high.", "These states are calculated without spin–orbit coupling, which would split Sn 5p and Te 5p.", "The remaining notes are on the crystal's structure and ground state.", "The gap in r²SCAN is typically 20 to 30% too narrow, by our tests."], "caution": "Some of these results are doubtful; see the notes after them.", "structure": {"cell": {"a": 5.321, "c": 10.72}, "sites": [["Sr", "2b", 0, 0, 0], ["Sn", "2c", "1/3", "2/3", 0.25], ["Te", "2d", "2/3", "1/3", 0.25], ["O", "12i", 0.0188, 0.3851, 0.6473]], "relaxed_in": "r²SCAN", "starting_structure": "a calculated one from the Alexandria database"}, "values": {"filled_shells": {"Sn 5s": {"electrons_per_atom": 0.7, "centre_eV": -5.86, "lower_mark_eV": -8.8, "upper_mark_eV": -5.2}, "Sn 5p": {"electrons_per_atom": 0.9, "centre_eV": -3.36, "lower_mark_eV": -5.1, "upper_mark_eV": -1.8}, "Te 5s": {"electrons_per_atom": 0.7, "centre_eV": -8.85, "lower_mark_eV": -9.3, "upper_mark_eV": -8.2}, "Te 5p": {"electrons_per_atom": 1.2, "centre_eV": -4.67, "lower_mark_eV": -5.1, "upper_mark_eV": -3.7}, "O 2p": {"electrons_per_atom": 5.1, "centre_eV": -1.84, "lower_mark_eV": -5.0, "upper_mark_eV": -0.2}}, "shares_within_0.3_eV_of_the_valence_band_top_percent": {"O 2p": 97, "Sr 4d": 1, "the rest": 2}, "shares_within_0.3_eV_of_the_conduction_band_bottom_percent": {"O 2p": 28, "Te 5s": 17, "Sn 5s": 13, "the rest": 42}, "shares_of_the_highest_filled_state_percent": {"O 2p": 98, "the rest": 2}, "shares_of_the_lowest_empty_state_percent": {"O 2p": 24, "Te 5s": 15, "Sn 5s": 13, "the rest": 47}}, "ground_state": {"method": "r²SCAN", "program": "our DFT code", "energy_above_hull_meV_per_atom": 0, "magnetic_order": "none"}, "notes_on_the_results": {"notes": ["The rest of the states lies in shells that aren't named, such as most elements' outer s, or in no orbital, as between the atoms. At the conduction-band bottom it is so large that the named shells are a poor description. Most metals' empty p shells aren't projected on, so their neighbours' counts and shares take in part of that weight."]}, "run_times": {"this_property": ["Our DFT code, r²SCAN single point with density of states, 2 runs (18 atoms, 108 k-points, 864-point k-mesh for the density of states): 16 to 17 s each on 16 vCPUs (AMD EPYC).", "Of these, the runs added for the analysis of the shells (methods run: r²SCAN) used 4.5 vCPU-minutes.", "Of these, the runs added for the analysis of the band edges (methods run: r²SCAN) used 4.3 vCPU-minutes.", "A calculation may also rest on runs that weren't added for it."]}}